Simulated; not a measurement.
{"formula": "Ba3Si4P6", "space_group": "P2_1/m", "property": "point defect", "of": {"defect": "Ba vacancy", "site": ["Ba", "2e", 0.9083, 0.25, 0.6371]}, "method": {"name": "HSE06 supercell at one k-point, with the atoms held where r²SCAN left them after a search in PBEsol, and corrected for its size", "program": "VASP 6.6.1, with our DFT code for the band gap and the permittivities, and pydefect 0.10.1 for the correction", "known_error": "This sort of defect wasn't checked systematically, but donors' levels deeper than 0.1 eV were 0.3 eV from measured ones on average, and anion vacancies' 0.5 eV."}, "notes": ["VASP then ran HSE06 on one of the defect's structures and on the perfect cell, with the atoms held. Those are the states that were stable in r²SCAN or might become so, and the hybrid hasn't tested any other charge. The valence-band top is the perfect cell's highest level, moved by r²SCAN's step from its k-point to the true top, and the gap of 1.1 eV is HSE06's by our DFT code."], "caution": "Some of these results are doubtful; see the notes after them.", "values": {"host_band_gap_eV": 1.08, "stable_charges": null, "transition_levels": [{"charges": "0/-1", "above_valence_band_eV": null, "below_conduction_band_eV": null}, {"charges": "-1/-2", "above_valence_band_eV": null, "below_conduction_band_eV": null}]}, "structure": {"cell": {"a": 7.548, "b": 7.334, "c": 11.597, "beta": 99.36}, "sites": [["Ba", "2e", 0.0016, 0.25, 0.0062], ["Ba", "2e", 0.4124, 0.25, 0.6481], ["Ba", "2e", 0.9083, 0.25, 0.6371], ["Si", "2e", 0.3228, 0.25, 0.2974], ["Si", "2e", 0.8261, 0.25, 0.2974], ["Si", "4f", 0.4773, 0.5785, 0.9097], ["P", "2e", 0.1036, 0.25, 0.413], ["P", "2e", 0.6031, 0.25, 0.4133], ["P", "4f", 0.2024, 0.5022, 0.8178], ["P", "4f", 0.2936, 0.0023, 0.1822]], "relaxed_in": "r²SCAN", "starting_structure": "a measured one from the Crystallography Open Database"}, "ground_state": {"method": "r²SCAN", "program": "our DFT code", "energy_above_hull_meV_per_atom": 0, "magnetic_order": "none"}, "notes_on_the_results": {"notes": ["Charges from +2 to −2 were calculated, in a supercell of 52 atoms whose images lie 10.5 Å apart. There, at one mean-value k-point, away from Γ, VASP relaxed ten defect structures with PBEsol, and then, with r²SCAN, the best at each charge that the defect held. A relaxation stops, often at its first step in the second functional, once it is predicted to gain under 4 meV more in the first or 8 meV in the second, and that gain is counted. One that runs out of steps may have up to 50 meV left. The size correction (after Kumagai and Oba) uses a static permittivity of 15 to 92 by axis. Of three sites it is on the one that is lowest at a charge of 0, by 0.12 and 0.52 eV in PBEsol. Its other charges were started only there, and on another site its levels may differ.", "As the Fermi level rises through the gap, the defect's charge seems to go from 0 to −1, then −2. (0/−1) isn't settled: at a charge of 0, a further hole may well be held like the one before it, but this method can't show by how much. (−1/−2) isn't settled: at a charge of −1, its hole might trap itself in so polar a crystal, and no distortion that would trap it was calculated. It isn't known whether the defect can turn positive.", "Counting from the valence-band top, the study from r²SCAN's energies, in the same gap, has (0/−1) not settled; (−1/−2) not settled. Not all of that study's levels are settled.", "At a charge of −2, its 8 nearest P (at first 3.18 to 3.71 Å away) move by up to 0.3 Å outwards, and its 2 nearest Ba (at first 3.78 Å away) move about 0.3 Å inwards.", "The study in r²SCAN has these doubts, which the hybrid hasn't tested. Two or more of the vacancy's holes can bond the anions around it in many ways, and the search began from few of those. In our tests on cations' vacancies a wider one lowered some states by over 1 eV, and changed the stable charges of 25 of 38, mostly by adding a positive one low in the gap. So at the charges that hold that many holes the energy may be too high, and a stable charge or a level may be missing or wrong.", "The remaining notes are on the crystal's structure and ground state.", "At its size, the gap in r²SCAN is typically 20 to 40% too narrow, by our tests, and can be under half the real one."]}, "run_times": {"this_property": ["Our DFT code, r²SCAN single point (26 atoms, 18 k-points): 10 s on 4 vCPUs (Intel Xeon 6975P-C).", "Our DFT code, HSE06 single point with band energies (26 atoms, 24 k-points, bands at 1 k-point): 2.7 min on 32 vCPUs (Intel Xeon).", "Our DFT code, r²SCAN single point with band energies (26 atoms, 32 k-points, bands at 4 k-points): 23 s on 4 vCPUs (Intel Xeon Platinum 8488C).", "Our DFT code, r²SCAN DFPT Γ-point phonons, permittivity and Born charges with their ground state (26 atoms, 60 k-points, further k-points of its own for the field's response): 5.7 min on 16 vCPUs (AMD EPYC).", "Our DFT code, r²SCAN DFPT Γ-point phonons with their ground state (26 atoms, 224 k-points): 13 s on one H100 GPU.", "pydefect, finite-size charge corrections, 8 runs: 2 to 3 s each on 4 vCPUs, summing to 19 s.", "Its runs, timed or not, include those on the perfect crystal, and the semilocal search for the defect's structures."]}}